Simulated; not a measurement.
{"formula": "Cu3NiSe4", "space_group": "P-43m", "property": "altermagnetism and spin splitting", "method": {"name": "r²SCAN", "program": "dft", "known_error": "Its classing of a given order agreed with a second analysis for all 137 antiferromagnets in our tests, so it is as sure as the calculated order and structure."}, "notes": ["The remaining notes are on the crystal's structure and ground state.", "Without a U, r²SCAN can turn an insulating sulfide or selenide with moments into a metal, as r²SCAN did GaV₄S₈ in our tests, though most such metals had no gap in HSE06 either.", "r²SCAN can give a metal moments that are too large, or that the real one lacks, and can choose the wrong order."], "caution": "The crystal's structure or ground state is in some doubt; see the notes after the results.", "values": {"is_altermagnet": false, "largest_spin_moment_within_a_sphere_μB": 0.87}, "structure": {"cell": {"a": 5.42}, "sites": [["Cu", "3c", 0, 0.5, 0.5], ["Ni", "1a", 0, 0, 0], ["Se", "4e", 0.2444, 0.2444, 0.2444]], "relaxed_in": "r²SCAN", "starting_structure": "a calculated one from the Alexandria database"}, "ground_state": {"method": "r²SCAN", "program": "dft", "energy_above_hull_meV_per_atom": 47, "magnetic_order": "antiferromagnetic"}, "notes_on_the_results": {"notes": ["In the calculated order, spins are opposed in 2/3 of the Ni–Ni pairs at 5.42 Å and in 2/3 at 7.66 Å. The real crystal's pattern can be another.", "It isn't an altermagnet, since a translation takes one spin's atoms to the other's, which makes the two spins' bands the same at every k-point. None of the orders that were searched is one.", "The remaining notes are on the crystal's structure and ground state.", "In its magnetic order, a distortion strains the crystal by up to 1.1%, which is averaged out in the structure that is given."]}}